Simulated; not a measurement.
{"formula": "Fe2Pd2Pt", "space_group": "Immm", "property": "Bader charges", "method": {"name": "r²SCAN, with Bader's analysis of the density", "program": "our DFT code", "known_error": "In our tests on over 100 crystals, our DFT code's and VASP's mean charges of an element differed by 0.01 e in the median, and by about 0.3 e at most, in perchlorates, where our DFT code's match a calculation with all the electrons."}, "notes": ["A Bader charge is not an oxidation state: in a salt it's usually smaller, and in an alloy it also counts how the atoms share the space.", "Our own script averages the atoms' charges, and gives any maximum of the density on a bond between two like atoms of a non-metal or metalloid to those atoms.", "Electrons between the atoms, as in an electride, count as an atom's unless the density has a maximum there.", "The values leave out spin–orbit coupling.", "The remaining notes are on the crystal's structure and ground state.", "r²SCAN puts the magnetic metals Cr, Fe and Co too low in energy beside many of their compounds, so one that has been made can seem unstable, most of all where that element is among its competing phases.", "r²SCAN can give a metal moments that are too large, or that the real one lacks, and can choose the wrong order."], "values": {"mean_charges_e": {"Fe": 0.78, "Pd": -0.35, "Pt": -0.85}, "mean_basin_volumes_Å3": {"Fe": 10.4, "Pd": 15.6, "Pt": 18.5}}, "structure": {"cell": {"a": 2.747, "b": 3.642, "c": 14.084}, "sites": [["Fe", "4i", 0, 0, 0.3977], ["Pd", "4i", 0, 0, 0.1954], ["Pt", "2a", 0, 0, 0]], "relaxed_in": "r²SCAN", "starting_structure": "a calculated one from the Alexandria database"}, "ground_state": {"method": "r²SCAN", "program": "our DFT code", "energy_above_hull_meV_per_atom": 13, "magnetic_order": "ferromagnetic"}, "run_times": {"this_property": ["Our DFT code, r²SCAN single point with Bader charges (5 atoms, 1,296 k-points, spin-polarised): 74 s on 4 vCPUs (AMD EPYC)."]}}